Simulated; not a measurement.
{"property": "adsorption energy", "adsorbate": "SF6", "adsorbate_name": "sulfur hexafluoride", "adsorbate_formula": "F6S", "surface": "bare Pd(111)", "series": ["Adsorption of fluorinating gases on bare Pd(111), changing the gas", "Adsorption of the compounds MF6 on bare Pd(111), changing the central atom M", "Adsorption of SF6 on the close-packed faces of bare metals, changing the metal"], "definition": "The energy of the slab with one adsorbate, less those of the relaxed clean slab and the free adsorbate, so that a negative one means binding. It has no zero-point, thermal or spin–orbit term.", "method": "Plane-wave PAW DFT, with a dipole correction and Gaussian smearing of 0.2 eV, extrapolated to none. r²SCAN+rVV10 relaxed the slabs at a cutoff of 570 eV with a shifted 2×2 mesh, and their energies are single points with a shifted 3×3 mesh. rev-vdW-DF2 and vdW-DF2 each relaxed the lowest structure and its references again, with no search of its own (so a looser form may be lower in it) and with the slab scaled to its own lattice, at 510 eV (570 for vdW-DF2). The free adsorbate is in a box, at Γ with 0.01 eV of smearing. The DFT code's cutoffs are the middle of a smooth edge, and its single points have its search for lower electronic states. The slab's runs have no spin, though r²SCAN+rVV10 would lower the clean one's free energy at this smearing by 0.43 eV by making it magnetic, which is probably an artefact.", "slab": "The slab was cut from the bulk crystal, with 4 atomic layers. The lowest 2 are held at the bulk's places. Its cell has 64 Pd, and one adsorbate on one side, which is 0.95 per nm².", "search": "The learned potential PET-MAD with D3 and another learned potential proposed poses from 240 starts and 48 further moves. DFT took a few steps in 10 trials, and went on to relax 4. The search was for the whole molecule, and didn't look for its reactions, whose products may lie much lower. Starts were put in contact, so a barrier may lie between the gas and a structure here.", "known_errors": "Against 16 measured energies of NH₃ and small organic molecules on Cu, Ag, Au and Pt, r²SCAN+rVV10 failed our check. It missed them by 0.22 eV on average (31% of their mean), always binding too strongly, and changes between like cases by 0.22 eV (42%). The other methods' errors in the energies were 11% in rev-vdW-DF2, 34% in vdW-DF2 and 55% in RPBE (4 cases). None of those adsorbates had F. Against the RPA on its own structures, on Cu, Ru, Mo and TiN, r²SCAN+rVV10 bound molecules more strongly by 0.42 eV on average (44%, in 38 cases), and atoms and radicals by 0.45 eV (12%, in 17). rev-vdW-DF2 did so by 21% and 13%. In 70 random cases, two searches that were at least as thorough as this one differed by over 0.05 eV in five (by up to 1.2 eV, or about 50%), and in a sixth only one of them found a minimum with the molecule whole. So a lower structure is missed in a few per cent or more. In 25 cases, 1.3 to 2 times the area moved the energy by 0.02 eV on average (1%), and 0.19 at most. On ten metallic faces two more held layers moved CO's and O's energies by 0.06 eV on average (2%), and by 0.13 at most.", "adsorption_energy_eV": {"r²SCAN+rVV10": -0.33, "rev-vdW-DF2": -0.21, "vdW-DF2": -0.26}, "agreement": "The 3 functionals agree on the sign. They span 0.12 eV, or 36% of r²SCAN+rVV10's value.", "in_r²SCAN+rVV10": {"geometry": {"about": "A bond here is a distance within 0.4 Å of the sum of two covalent radii, or 0.3 Å with H.", "binding": "No atom of it is within bonding distance of the surface, and it has no ordinary hydrogen bond.", "pair_that_comes_nearest_to_a_bond_ang": {"adsorbate F to surface Pd": 2.97}, "height_of_its_lowest_F_over_the_outermost_Pd_ang": 2.96, "its_most_changed_bonds_free_and_adsorbed_ang": {"S–F": [[1.574, 1.58], [1.574, 1.579], [1.574, 1.579], [1.574, 1.572]]}, "largest_move_in_the_slab_but_for_H_ang": {"Pd": 0.01}, "shortest_distance_to_its_periodic_images_ang": 8.79}, "parts_of_the_energy_eV": {"straining_the_slab": 0.0, "straining_the_adsorbate": 0.0, "joining_the_two_in_those_shapes": -0.33}, "rVV10's_term_within_the_whole_eV": -0.25, "bader_charges_e": {"net_on_the_adsorbate's_atoms": -0.05}, "dipole_of_the_free_adsorbate_debye": 0.0, "work_function_clean_and_covered_eV": [5.33, 5.15], "d_band_centre_of_the_clean_site_from_the_fermi_level_eV": {"Pd": -1.82}, "structure": {"about": "In Å, from the slab's nearest atom, with z along the outward normal.", "cell_ang": [[11.004, 0.0, 0.0], [-5.502, 9.529, 0.0], [0.0, 0.0, 28.0]], "adsorbate": ["S 1.20 0.67 3.90", "F 2.39 0.15 3.00", "F 0.18 -0.09 2.97", "F 1.08 1.95 2.99", "F 1.33 -0.62 4.79", "F 2.23 1.42 4.82", "F 0.02 1.18 4.79"], "nearest_atoms_of_the_slab": ["Pd 0.00 0.00 0.00", "Pd 2.76 0.00 0.00", "Pd 1.38 2.39 0.00", "Pd -1.37 2.38 0.01", "Pd 1.38 -2.38 0.01", "Pd -1.37 -2.38 0.01", "Pd 4.13 2.38 0.01", "Pd -2.75 0.00 0.01", "Pd 0.00 4.77 0.01", "Pd 4.13 -2.38 0.01"]}}, "as_the_other_functionals_relaxed_it": {"rev-vdW-DF2": {"lattice_longer_by_percent": 0.6, "distance_from_its_F_to_Pd_ang": 3.17}, "vdW-DF2": {"lattice_longer_by_percent": 5.1, "distance_from_its_F_to_Pd_ang": 3.07}}, "orbital_levels_from_the_vacuum_eV": {"about": "An empty level within 1.2 eV of the vacuum is left out.", "r²SCAN+rVV10": {"free_adsorbate": {"highest_filled": -10.69, "lowest_empty": -2.46}}}, "runs_below": "They are those on the slab with its adsorbate, and any that ran out of memory. The references' had like inputs, and are left out with their warnings. The first steps were stopped after six on purpose, which the DFT code can call a failure.", "run_times": ["relaxations with a learned potential, and not DFT (71 atoms): 20 s on one shared H100.", "search for poses with the learned potential PET-MAD-S 1.6.0 and D3 (71 atoms): 1,245 s on 16 vCPUs (AMD EPYC).", "r²SCAN+rVV10 first steps from several poses in the DFT code, 3 runs (71 atoms): 1,095 to 1,125 s each on 8 vCPUs (AMD EPYC, Intel Xeon).", "r²SCAN+rVV10 relaxation, 3 runs (71 atoms): 79 to 223 s each on 8 vCPUs (AMD EPYC, Intel Xeon).", "r²SCAN+rVV10 single point, 4 runs (71 atoms): 401 to 752 s each on 8 vCPUs (Intel Xeon).", "rev-vdW-DF2 relaxation (71 atoms): 469 s on 8 vCPUs (Intel Xeon).", "rev-vdW-DF2 single point (71 atoms): 330 s on 8 vCPUs (Intel Xeon).", "vdW-DF2 relaxation (71 atoms): 538 s on 8 vCPUs (AMD EPYC).", "vdW-DF2 single point (71 atoms): 57 s on 16 vCPUs (AMD EPYC)."]}